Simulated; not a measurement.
{"formula": "Ac5GaTe8", "space_group": "I-4", "property": "Bader charges", "method": {"name": "r²SCAN+rVV10, with Bader's analysis of the density", "program": "our DFT code", "known_error": "In our tests on over 100 crystals, our DFT code's and VASP's mean charges of an element differed by 0.01 e in the median, and by about 0.3 e at most, in perchlorates, where our DFT code's match a calculation with all the electrons."}, "notes": ["A Bader charge is not an oxidation state: in a salt it's usually smaller, and in an alloy it also counts how the atoms share the space.", "Our own script averages the atoms' charges, and gives any maximum of the density on a bond between two like atoms of a non-metal or metalloid to those atoms.", "The values leave out spin–orbit coupling.", "The remaining notes are on the crystal's structure and ground state.", "The gap in r²SCAN+rVV10 is typically 20 to 30% too narrow, by our tests."], "values": {"mean_charges_e": {"Ga": 0.47, "Ac": 1.88, "Te": -1.24}, "mean_basin_volumes_Å3": {"Ga": 24.3, "Ac": 26.5, "Te": 41.7}}, "structure": {"cell": {"a": 9.93, "c": 9.957}, "sites": [["Ga", "2a", 0, 0, 0], ["Ac", "2c", 0, 0.5, 0.25], ["Ac", "8g", 0.1282, 0.2522, 0.6284], ["Te", "8g", 0.0749, 0.3239, 0.9541], ["Te", "8g", 0.0761, 0.1759, 0.3055]], "relaxed_in": "r²SCAN+rVV10", "starting_structure": "a calculated one from the Alexandria database"}, "ground_state": {"method": "r²SCAN+rVV10", "program": "our DFT code", "energy_above_hull_meV_per_atom": 24, "magnetic_order": "none"}, "run_times": {"this_property": ["Our DFT code, r²SCAN+rVV10 single point with Bader charges (14 atoms, 96 k-points): 32 s on 16 vCPUs (Intel Xeon)."]}}